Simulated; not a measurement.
{"property": "binding of a point defect to a dislocation", "host": "SiC", "host_structure": "4H", "dislocation": "basal 30° Shockley partial", "burgers_vector": "1/3⟨1-100⟩, 1.78 Å long", "line": "⟨11-20⟩", "glide_plane": "(0001)", "core": "Si core", "form": "glide set, with its core atoms paired along the line", "defect": "interstitial Si", "series": ["Interstitials at the basal 30° Shockley partial (Si core) in 4H-SiC, by defect", "Interstitial Si at the dislocations of 4H-SiC, by dislocation"], "definition": "The defect's energy in the perfect crystal less that at its best place found at the core, each over the same cell without it, so that a positive value means attraction. The defect is defined by the atoms added and removed, and may take any shape. The main value has the Fermi level at the middle of each method's own gap, and on each side the charge that HSE06 makes stable there, among those found. The cores' own bands keep their filling.", "cell": "A periodic cell of 896 atoms, 12.3 Å long along the line, has two straight dislocations of opposite sign, joined by a ribbon of single Shockley stacking fault. Each lies 17 Å from the nearest other, and the cell was strained to cancel its mean stress, except along the line. The two cores are chemically unlike. One dislocation takes the defect.", "method": "Plane-wave PAW DFT in our DFT code, at 0 K, with no vibrations or spin–orbit coupling. Every run has a cutoff of 330 eV (the middle of its fade, and below the program's default for many elements) and Gaussian smearing of 0.01 eV. r²SCAN relaxed the structures, at its own lattice. The values in HSE06 and a dielectric-dependent r²SCAN hybrid (15.1% exact exchange, which is 1/ε∞ in r²SCAN) are single points on those. Each supercell's energy follows our DFT code's search for lower electronic states, magnetic ones included. The reference is a perfect supercell of 896 atoms with the same length along the line. Forces are under 0.02 eV/Å, at the k-point (¼, ¼, ¼). Charged cells have Kumagai and Oba's correction, with r²SCAN's static permittivity (a mean of 10.0), and the two cells are aligned by the potential at the atoms farthest from the cores. A charge counts only where our own test finds its carriers bound to the defect, and not spread through the cell or along a core. A carrier that only a hybrid's own relaxation would trap is missed.", "search": "At the core the learned potential PET-MAD made 96 relaxations, from unlike hollows and other places and from random leaps. At each charge of the main search another learned potential relaxed 76 starts. In 240 more in all, the interstitial had changed places with a near atom. DFT relaxed 26 structures: the lowest of those, and at other charges its own lowest and some with a bond opened. The perfect crystal was searched likewise, with 28 in DFT.", "known_errors": "This kind of calculation missed its small check against measurements. In Si, r²SCAN binds neutral O 44% and neutral B 90% more strongly than measured, and neutral Au 53% more weakly, though measurements average over sites. A weaker check of sites, mostly against images of nitride alloys, passed with 9 of 10: in eight cases in GaN, AlN and diamond (four from one experiment) r²SCAN puts the solute on the observed side of the core, as its size alone would, and in GaN it picks the dislocation that gathers more Al, but not the one that gathers more Mg. Binding energies in other hosts, and the charge levels, are unchecked. In 15 repeats, a cell with 1.8 times the atoms changed r²SCAN's binding by 0.025 eV (3%) on average, and by up to 0.08 eV (20%) for a charged dopant in GaAs. In 5, a longer line changed it by 0.016 eV (1%) on average. In 29 random cases, two searches from different seeds, one twice as wide and neither with exchanges of atoms, gave main values within 0.05 eV in 25. For a vacancy and an interstitial in SiC they differed by 0.6 and 0.7 eV (19 and 66%). In 6 cases the energy at some charge differed by over 0.1 eV, so the other charges and the levels are less sure. On 67 bindings in 14 semiconductors, r²SCAN in VASP differed by 0.024 eV (2%) on average, and at most by 0.18 eV (43%), for Cu in InP. That leaves out five in which VASP ended in another spin state, and those in which it gave no value. In 58 tests of r²SCAN, PBEsol and RPBE on small cells, these settings gave forces within 0.5% of those at 600 eV with the default cores.", "charge": {"at_the_core": 1, "in_the_perfect_crystal": 2}, "binding_energy_eV": {"r²SCAN": 2.1, "HSE06": 2.0, "dielectric-dependent r²SCAN hybrid": 2.13}, "agreement": "All find attraction. They span 0.13 eV, or 6% of their mean size.", "by_charge": {"+3": {"r²SCAN at the core": "not calculated", "r²SCAN in the perfect crystal": "a central Si with 3 C at 1.83–1.84 Å, 1.0 μB"}, "+2": {"r²SCAN at the core": "2 Si + 2 C at 0.89–1.71 Å from the defect's middle, 0.0 μB", "r²SCAN in the perfect crystal": "a central Si with 3 C + 3 Si at 1.86–2.31 Å, 0.0 μB", "binding_eV": {"r²SCAN": 1.86, "HSE06": 1.9}}, "+1": {"r²SCAN at the core": "a central Si with 2 C + 1 Si at 1.76–2.11 Å, 1.0 μB", "r²SCAN in the perfect crystal": "a central C with 1 C + 3 Si at 1.44–1.92 Å, 1.0 μB", "binding_eV": {"r²SCAN": 2.91}}, "0": {"r²SCAN at the core": "a central C with 1 C + 3 Si at 1.53–1.88 Å, 0.0 μB", "r²SCAN in the perfect crystal": "a central C with 1 C + 3 Si at 1.48–1.85 Å, 0.0 μB", "binding_eV": {"r²SCAN": 3.17, "HSE06": 3.14}}, "−1": {"r²SCAN at the core": "a central C with 1 C + 2 Si at 1.44–2.03 Å, 1.0 μB, but not stable while the clean core is neutral, so the core itself may hold these carriers", "r²SCAN in the perfect crystal": "2 Si + 1 C at 0.85–2.08 Å from the defect's middle, 1.0 μB, and metastable, as freeing carriers to a band gains 0.45 eV"}, "−2": {"r²SCAN at the core": "a central C with 1 C + 2 Si at 1.47–1.90 Å, 0.0 μB, but not stable while the clean core is neutral, so the core itself may hold these carriers", "r²SCAN in the perfect crystal": "2 Si + 1 C at 0.97–2.09 Å from the defect's middle, 0.0 μB, and metastable, as freeing carriers to a band gains 0.31 eV"}}, "charge_levels": {"about": "Transitions between the charges that count, in eV above the perfect crystal's valence edge, so with no shallow, hydrogen-like ones. HSE06 has only the charges that r²SCAN makes stable in or near its gap, at the core or in the crystal. The core's are given only within the window in which the clean core stays neutral, as judged by the clean array's bands and by opening a bond to trap two carriers.", "r²SCAN": {"crystal's_gap": 2.61, "in_the_perfect_crystal": {"+3/+2": 0.53, "+2/0": 1.8}, "window": [0.44, 2.44], "at_the_core": {"+2/+1": 1.06, "+1/0": 1.23}, "binding_eV_with_the_Fermi_level_at_the_window's_ends": [1.77, 3.17]}, "HSE06": {"crystal's_gap": 3.14, "in_the_perfect_crystal": {"+3/+2": 0.87, "+2/0": 2.17}, "window": [0.72, 2.96], "at_the_core": {"+2/+1": 1.47, "+1/0": 1.62}, "binding_eV_with_the_Fermi_level_at_the_window's_ends": [1.75, 3.14]}}, "by_place": {"about": "r²SCAN's binding at each unlike place that it relaxed, with the charge 0 there and in the perfect crystal.", "columns": ["x from the core's middle (Å)", "y", "the clean site's volume (% over the crystal's)", "nearest atoms", "binding (eV)"], "rows": [[0.1, -2.7, 4.7, "a central C with 1 C + 3 Si at 1.53–1.88 Å", 3.17], [-0.4, -2.2, 3.9, "a central C with 1 C + 2 Si at 1.49–2.06 Å", 3.09], [-0.2, -2.0, 3.9, "a central Si with 1 C + 1 Si at 1.76–2.06 Å", 3.01], [-0.4, -1.6, 3.4, "a central Si with 2 C + 1 Si at 1.83–2.11 Å", 2.82], [0.4, -0.5, 5.4, "a central Si with 3 C + 5 Si at 2.05–2.49 Å", 1.94], [-0.7, -3.7, 4.8, "a central Si with 3 C + 1 Si at 1.79–2.17 Å", 1.86]]}, "structures_in_r²SCAN": {"about": "Of the main states. Atoms are given in Å from the middle of the defect, with z along the line, and at the core y normal to (0001). The crystal's nearest neighbours are 1.89 Å apart. An interstitial's clean site is the six nearest atoms of the clean cell.", "clean_core": {"period_ang": 6.16, "in_6.16_ang_of_line": {"rings_of_3_4_5_or_7_atoms": {"5": 3}, "atoms_without_their_four_usual_neighbours": {"Si bonded to 3 C and 1 Si": 2}}, "shortest_and_longest_bonds_ang": {"Si–C": [1.83, 1.99], "Si–Si": [2.36, 2.36]}, "least_and_greatest_bond_angle_deg": [91, 124]}, "at_the_core": {"ang_from_the_core's_middle": 1.7, "side": "away from the extra half-plane (stretched)", "clean_site's_Voronoi_volume_percent_over_the_crystal's": 3.3, "electron's_potential_energy_at_the_clean_site_over_the_far_atoms'_eV": -0.18, "nearest_atoms": "a central Si with 2 C + 1 Si at 1.76–2.11 Å", "host_atoms_that_moved_over_0.3_bonds": 2, "moment_added_to_the_cell_muB": 1.0, "charge_correction_eV": 0.07, "atoms": ["Si 0.00 0.03 0.00", "C 0.51 -1.42 0.86", "C -0.87 1.19 1.38", "Si -1.14 -0.43 -1.72", "Si -0.72 -0.79 2.07", "Si 0.71 2.12 0.85", "Si 2.24 -0.69 0.83", "C -1.17 1.44 -1.79", "Si 0.58 2.07 -1.57", "Si -1.98 1.96 -0.17", "C 2.33 1.24 1.00", "C 0.17 -1.18 -2.79", "Si 2.01 -0.61 -2.36", "Si 0.25 -3.21 0.51", "C 2.17 1.27 -2.13", "C 2.95 -1.28 -0.82", "C -2.73 -1.27 -1.40", "C -2.52 -1.29 1.78"]}, "in_the_perfect_crystal": {"nearest_atoms": "a central Si with 3 C + 3 Si at 1.86–2.31 Å", "host_atoms_that_moved_over_0.3_bonds": 1, "moment_added_to_the_cell_muB": 0.0, "charge_correction_eV": 0.28, "atoms": ["Si 0.00 0.00 0.00", "C 1.76 0.60 0.00", "C -0.88 0.60 1.52", "C -0.88 0.60 -1.52", "Si -0.89 -1.46 -1.55", "Si -0.89 -1.46 1.55", "Si 1.79 -1.46 0.00", "Si 0.98 1.33 1.69", "Si 0.98 1.33 -1.69", "Si -1.95 1.33 0.00", "C 0.92 -2.02 -1.59", "C 0.92 -2.02 1.59", "C -1.84 -2.02 0.00"]}}, "run_times": ["r²SCAN relaxation of the host alone in the dipole's cell, with a search for lower electronic states, in our DFT code (896 atoms): 552 s on 32 vCPUs (AMD EPYC).", "a search of a defect's sites and shapes, with the learned potential PET-MAD, 2 runs (896 atoms): 448 to 737 s each on 16 vCPUs (AMD EPYC, Intel Xeon).", "r²SCAN relaxation of the defect in the dipole's cell, with a search for lower electronic states, in our DFT code, 10 runs (897 atoms): 560 to 2,988 s each on 32 vCPUs (AMD EPYC, Intel Xeon).", "relaxations with a learned potential, and not DFT, 19 runs (897 atoms): 17 to 51 s each on one shared H100.", "r²SCAN relaxation of the defect in the dipole's cell, with a search for lower electronic states, in our DFT code, 16 runs (897 atoms): 34 to 76 s each on one H100.", "HSE06 single point of the defect in the dipole's cell, with a search for lower electronic states, in our DFT code, 4 runs (897 atoms): 61 to 68 s each on one H100.", "HSE06 single point of the host alone in the dipole's cell, with a search for lower electronic states, in our DFT code (896 atoms): 57 s on one H200.", "r²SCAN relaxation of carriers that the clean core traps, in the dipole's cell, with a search for lower electronic states, in our DFT code, 2 runs (896 atoms): 548 to 551 s each on 32 vCPUs (AMD EPYC).", "HSE06 single point of carriers that the clean core traps, in the dipole's cell, with a search for lower electronic states, in our DFT code (896 atoms): 56 s on one H200.", "dielectric-dependent r²SCAN hybrid single point of the defect in the dipole's cell, with a search for lower electronic states, in our DFT code (897 atoms): 97 s on one H100.", "dielectric-dependent r²SCAN hybrid single point of the host alone in the dipole's cell, with a search for lower electronic states, in our DFT code (896 atoms): 78 s on one H200.", "r²SCAN relaxation of the host alone in the perfect supercell, with a search for lower electronic states, in our DFT code (896 atoms): 455 s on 32 vCPUs (AMD EPYC).", "r²SCAN relaxation of the defect in the perfect supercell, with a search for lower electronic states, in our DFT code, 28 runs (897 atoms): 527 to 1,966 s each on 32 vCPUs (AMD EPYC, Intel Xeon).", "HSE06 single point of the defect in the perfect supercell, with a search for lower electronic states, in our DFT code, 3 runs (897 atoms): 60 to 68 s each on one H100.", "HSE06 single point of the host alone in the perfect supercell, with a search for lower electronic states, in our DFT code (896 atoms): 61 s on one H200.", "HSE06 single point of the defect in the perfect supercell, with a search for lower electronic states, in our DFT code (897 atoms): 58 s on one H200.", "dielectric-dependent r²SCAN hybrid single point of the defect in the perfect supercell, with a search for lower electronic states, in our DFT code (897 atoms): 89 s on one H100.", "dielectric-dependent r²SCAN hybrid single point of the host alone in the perfect supercell, with a search for lower electronic states, in our DFT code (896 atoms): 88 s on one H100."]}